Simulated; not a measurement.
{"formula": "Mg2TiO4", "space_group": "Pbam", "property": "band gap", "method": {"name": "HSE06, without phonons or spin–orbit coupling, but for the values that name the coupling", "program": "dft"}, "caution": "The crystal's structure or ground state is in some doubt; see the notes after the results.", "values": {"band_gap_eV": 4.24, "gap_type": "direct", "valence_top_at": "Γ", "conduction_bottom_at": "Γ", "least_direct_gap_eV": 4.24, "band_gap_with_spin_orbit_eV": 4.24}, "structure": {"cell": {"a": 5.089, "b": 9.532, "c": 2.941}, "sites": [["Mg", "4g", 0.0209, 0.2903, 0], ["Ti", "2b", 0, 0, 0.5], ["O", "4g", 0.2095, 0.0786, 0], ["O", "4h", 0.206, 0.8245, 0.5]], "relaxed_in": "r²SCAN", "starting_structure": "a calculated one from the Alexandria database"}, "ground_state": {"method": "r²SCAN", "program": "dft", "energy_above_hull_meV_per_atom": 67, "band_gap_eV": 3.02, "magnetic_order": "none"}, "notes_on_the_results": {"notes": ["Spin–orbit coupling doesn't change the gap in r²SCAN on this structure, and so is taken not to change HSE06's.", "The remaining notes are on the crystal's structure and ground state.", "Another structure of this formula, one from the Materials Project in space group P4_122, lies 62 meV per atom below the crystal."], "on_the_method": {"known_error": "In our tests on 35 oxides of early transition metals to which it gave over 4 eV, HSE06's gap was always wider than the measured one, mostly an edge of absorption, by 1.0 eV on average."}}, "run_times": {"this_property": ["HSE06 single point with band energies (14 atoms, 32 k-points, bands at 4 k-points): 12 s on 16 vCPUs (AMD EPYC).", "r²SCAN+SOC single point with band energies (14 atoms, 64 k-points, with a search for the band edges over many further k-points): 9 s on 16 vCPUs (AMD EPYC).", "Together these used 5.6 vCPU-minutes.", "Of these, the runs added for a study of the band edges with spin–orbit coupling (methods run: r²SCAN+SOC) used 2.4 vCPU-minutes.", "A calculation may also rest on runs that weren't added for it."]}}